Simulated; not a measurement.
{"material": "amorphous SiO₂/largely crystalline HfO₂ with an oxide layer of 75% Ce and 25% Ac", "family": "dipole layers between amorphous silica and largely crystalline hafnia", "design": {"dopant": "Ac", "codopant": "Ce", "share": 75}, "added_cations_1e14_per_cm2": {"Ac": 1.81, "Ce": 5.44}, "method": "Learned potentials made this structure. NEP89 quenched the two films, and PET-MAD relaxed them, and then, with every mass set to 25 u, melted the middle of the stack at 5000 K, held it at 3200 K for 4.5 ps, cooled it to 1400 K in 9 ps and then to 100 K, and relaxed it. r²SCAN at 500 eV (PAW, Γ point, dipole correction) then relaxed it for up to 12 steps, towards 0.12 eV/Å. Atoms tagged 0 stayed where the potentials put them, and those tagged 2 moved as one body. The undoped stacks' and crystalline oxides' values were calculated beforehand in the DFT code, with the same PAW files. A threshold shift is the vacuum step of a blank, which is the same stack with a layer of HfO₂, less this stack's.", "check_against_measurements": "This method missed its check: for six elements, differences between mean shifts were 0.32 V off, where 0.25 was allowed and predicting no change gives 0.44. That supports a large change's direction, and not its size. The other quantities are unchecked. No measured shift was compared for Ac. No measured shift was compared for Ce.", "limits": "There is no silicon channel, gate metal or fixed charge, and the layer was put at the interface by hand. The potentials have no explicit long-range electrostatics. PET-MAD's energies favour large dipoles more than r²SCAN's do, so it probably exaggerates differences between layers. The slab's free faces can set its gap. The melt's height is fixed by an assumed volume for each oxide, which the added thickness mostly repeats.", "note": "This is one small glass. Its step scatters from glass to glass by 0.6 to 1.2 V, depending on the layer, so only the mean of many is a prediction. A state's shares are as the DFT code divides it among the atoms, and another division would give other shares.", "zero_of_the_shifts": "The blank only adds HfO₂ to HfO₂, which should shift nothing, yet its vacuum step lies 0.26 ± 0.05 V from that of the stack with no layer, for an unknown cause. So the zero of these shifts is unsure by about that much, and those from the blank were mostly more negative than the measured ones.", "threshold_shift_of_all_cells_V": {"mean": -0.595, "standard_error": 0.069, "cells": 121, "mean_from_the_stack_with_no_layer": -0.328}, "r2SCAN": {"vacuum_step_hafnia_less_silica_eV": -0.208, "slab_gap_eV": 0.832, "highest_filled_state_shares": {"Si": 0.0, "O": 0.95, "Hf": 0.04, "Ce": 0.0, "Ac": 0.0}, "lowest_empty_state_shares": {"Si": 0.0, "O": 0.04, "Hf": 0.0, "Ce": 0.96, "Ac": 0.0}, "threshold_shift_V": -1.319, "largest_force_left_eV_per_angstrom": 0.282, "dopants": {"Ac": {"effective_coordination_number": 5.79, "oxygen_bond_angstrom": 2.566, "share_of_its_oxygens_on_Si": 0.64, "share_of_its_oxygens_on_Hf": 0.43}, "Ce": {"effective_coordination_number": 4.7, "oxygen_bond_angstrom": 2.228, "share_of_its_oxygens_on_Si": 0.65, "share_of_its_oxygens_on_Hf": 0.45}}, "Si_O_Si_bridges": 36, "oxygens_on_one_Si": 24, "O_O_bonds": 0}, "structure_from_the_learned_potentials": {"cell_angstrom": [10.5, 10.5, 30.0], "elements": "Si Si O O Si O Si O Si Si O O O O O O Si O O Si O O Si O O O O O Si O O O O Si O O Si Si O O Si O Si Si O O Si Si O O O O O O Si O O O O O O O Si O O Si O Si Si O O Si O O O Hf Hf O Hf Hf O Hf Hf O O O O O O Hf O O O O O O O O O Hf Hf O O O Hf Hf O O O Hf O O O O Hf O Hf O O Hf Hf O Hf Hf Hf Hf O O O O O Hf O Hf O O O O O Hf O O O Hf O Ce O O Ac O O O O O Ce Ce O O O Ce O Ac Ce O O Ce O", "tags": "10101111000111100010000110110000000110011110001110101001110001100001000111221222111212212211122122212112111212222121112212112121112222112121112211111111111111111111111", "positions_angstrom": [[10.212, 2.602, 12.544], [3.743, 7.962, 6.491], [10.469, 3.905, 18.409], [6.683, 7.696, 8.386], [9.638, 3.462, 17.026], [1.059, 7.559, 9.817], [6.243, 10.126, 12.427], [2.716, 5.626, 9.56], [7.82, 4.75, 7.544], [2.595, 2.684, 7.82], [5.491, 1.182, 6.657], [5.043, 1.621, 15.674], [2.95, 5.315, 12.928], [5.735, 8.587, 12.798], [2.629, 8.518, 11.483], [7.615, 5.301, 9.062], [2.109, 6.927, 8.8], [10.08, 1.79, 8.657], [6.173, 6.387, 10.846], [6.416, 6.373, 9.27], [4.412, 10.348, 8.619], [3.906, 3.559, 8.14], [4.159, 0.345, 7.083], [5.929, 10.18, 10.841], [8.112, 7.761, 13.228], [9.396, 4.462, 7.381], [5.216, 3.096, 13.258], [4.093, 1.526, 10.837], [6.806, 7.455, 6.774], [1.114, 6.364, 7.668], [6.284, 1.548, 9.154], [2.072, 2.208, 9.257], [2.573, 7.153, 5.639], [4.028, 4.717, 9.26], [5.128, 5.672, 8.608], [0.573, 1.996, 11.236], [9.96, 7.851, 9.96], [6.64, 1.864, 7.588], [7.368, 5.939, 6.519], [0.015, 2.129, 16.706], [1.297, 9.449, 11.279], [8.727, 2.734, 12.033], [1.881, 8.565, 15.823], [9.496, 8.738, 6.846], [3.752, 9.564, 6.191], [1.523, 3.654, 7.147], [4.722, 1.78, 14.108], [0.767, 1.402, 9.754], [4.43, 4.128, 10.686], [0.493, 5.216, 5.451], [5.915, 6.38, 14.072], [6.892, 3.44, 7.311], [8.036, 3.198, 17.316], [9.544, 8.254, 8.407], [1.056, 6.641, 6.076], [9.127, 6.736, 10.826], [1.095, 10.187, 12.676], [10.147, 8.994, 11.112], [3.296, 7.754, 8.055], [2.926, 1.389, 6.93], [8.011, 1.134, 7.191], [0.725, 3.857, 12.823], [6.627, 7.829, 13.965], [10.473, 7.84, 5.894], [5.292, 7.533, 6.158], [9.605, 1.288, 7.163], [10.063, 10.273, 6.781], [5.073, 0.668, 9.9], [0.107, 3.94, 6.443], [7.954, 8.522, 6.304], [10.096, 2.412, 6.054], [8.997, 6.56, 12.509], [9.209, 8.942, 15.416], [1.246, 9.032, 20.816], [2.049, 4.126, 22.732], [8.768, 0.625, 24.114], [4.294, 2.954, 17.159], [4.767, 7.631, 22.538], [3.522, 0.628, 24.123], [6.182, 2.377, 23.013], [0.43, 0.493, 18.808], [1.449, 1.617, 15.321], [9.366, 7.846, 17.154], [10.019, 4.13, 22.528], [0.941, 2.756, 20.696], [10.018, 0.628, 22.532], [4.818, 2.381, 24.49], [5.836, 9.425, 21.0], [4.767, 0.631, 22.536], [0.935, 5.878, 23.014], [2.869, 1.011, 19.734], [5.958, 6.006, 20.785], [3.997, 9.348, 19.375], [10.016, 7.629, 22.529], [2.048, 7.63, 22.734], [5.168, 1.687, 18.354], [10.066, 2.38, 24.488], [7.626, 9.378, 24.538], [7.625, 5.873, 24.543], [4.874, 0.606, 20.296], [6.182, 9.378, 23.016], [7.959, 4.424, 19.922], [2.997, 3.684, 18.623], [2.375, 2.378, 24.549], [7.058, 5.951, 18.871], [8.916, 0.062, 19.402], [2.608, 1.707, 16.999], [2.376, 9.378, 24.548], [3.353, 6.362, 20.214], [3.52, 7.628, 24.125], [7.297, 0.627, 22.722], [4.768, 4.135, 22.538], [2.047, 0.628, 22.735], [8.322, 9.438, 17.798], [0.935, 2.377, 23.017], [6.912, 0.537, 19.304], [10.19, 7.694, 20.386], [0.32, 8.368, 18.534], [10.067, 9.374, 24.488], [8.771, 7.624, 24.115], [9.885, 4.035, 20.412], [7.624, 2.375, 24.537], [1.46, 2.252, 18.753], [1.956, 9.638, 19.031], [0.934, 9.377, 23.017], [4.824, 7.748, 20.387], [7.298, 4.128, 22.723], [9.63, 4.545, 15.803], [8.857, 2.092, 19.921], [7.706, 6.358, 16.848], [7.294, 7.626, 22.73], [3.52, 4.127, 24.124], [10.066, 5.875, 24.485], [8.77, 4.125, 24.113], [8.865, 6.824, 19.051], [1.264, 10.047, 15.341], [4.817, 5.878, 24.5], [1.888, 3.797, 15.405], [2.374, 5.878, 24.544], [7.035, 2.668, 19.18], [5.884, 7.575, 18.669], [5.374, 4.286, 16.031], [4.819, 9.38, 24.494], [6.18, 5.875, 23.021], [8.888, 9.166, 20.69], [1.064, 5.403, 14.568], [8.226, 5.225, 12.976], [10.363, 1.665, 13.892], [6.819, 3.932, 11.514], [10.46, 6.744, 13.174], [0.372, 5.794, 20.852], [5.234, 0.482, 13.324], [3.056, 1.837, 13.91], [2.732, 8.946, 17.158], [7.142, 4.864, 15.373], [9.699, 9.764, 13.689], [5.677, 4.293, 18.635], [6.483, 8.676, 15.297], [0.705, 7.414, 16.112], [3.768, 7.197, 12.764], [5.741, 2.452, 20.841], [5.795, 9.639, 17.247], [4.1, 4.483, 20.338], [2.74, 7.784, 14.627], [7.762, 10.408, 12.817], [2.959, 3.125, 12.012], [1.308, 10.386, 9.907]]}, "structure_after_r2SCAN": {"cell_angstrom": [10.5, 10.5, 30.0], "elements": "Si Si O O Si O Si O Si Si O O O O O O Si O O Si O O Si O O O O O Si O O O O Si O O Si Si O O Si O Si Si O O Si Si O O O O O O Si O O O O O O O Si O O Si O Si Si O O Si O O O Hf Hf O Hf Hf O Hf Hf O O O O O O Hf O O O O O O O O O Hf Hf O O O Hf Hf O O O Hf O O O O Hf O Hf O O Hf Hf O Hf Hf Hf Hf O O O O O Hf O Hf O O O O O Hf O O O Hf O Ce O O Ac O O O O O Ce Ce O O O Ce O Ac Ce O O Ce O", "tags": "10101111000111100010000110110000000110011110001110101001110001100001000111221222111212212211122122212112111212222121112212112121112222112121112211111111111111111111111", "positions_angstrom": [[10.402, 2.605, 12.417], [3.743, 7.962, 6.491], [11.308, 4.161, 18.152], [6.683, 7.696, 8.386], [10.393, 3.712, 16.847], [1.109, 7.667, 9.817], [6.68, 10.126, 12.2], [2.707, 5.622, 9.557], [7.82, 4.75, 7.544], [2.595, 2.684, 7.82], [5.491, 1.182, 6.657], [5.568, 1.604, 15.49], [3.232, 5.534, 12.714], [6.114, 8.665, 12.759], [3.032, 8.496, 10.921], [7.615, 5.301, 9.062], [2.109, 6.927, 8.8], [10.08, 1.79, 8.657], [6.126, 6.535, 10.833], [6.416, 6.373, 9.27], [4.412, 10.348, 8.619], [3.906, 3.559, 8.14], [4.159, 0.345, 7.083], [6.045, 10.083, 10.716], [8.501, 7.805, 13.093], [9.396, 4.462, 7.381], [5.252, 3.149, 13.181], [4.139, 1.437, 10.863], [6.806, 7.455, 6.774], [1.114, 6.364, 7.668], [6.284, 1.548, 9.154], [2.072, 2.208, 9.257], [2.573, 7.153, 5.639], [4.028, 4.717, 9.26], [5.128, 5.672, 8.608], [0.411, 1.662, 11.164], [9.966, 7.918, 9.934], [6.64, 1.864, 7.588], [7.368, 5.939, 6.519], [0.471, 2.287, 16.434], [1.561, 9.295, 10.895], [8.851, 2.873, 12.233], [2.547, 8.707, 15.53], [9.496, 8.738, 6.846], [3.752, 9.564, 6.191], [1.523, 3.654, 7.147], [5.096, 1.715, 13.958], [0.795, 1.314, 9.669], [4.525, 4.127, 10.664], [0.493, 5.216, 5.451], [6.424, 6.252, 13.71], [6.892, 3.44, 7.311], [8.774, 3.591, 17.123], [9.544, 8.254, 8.407], [1.056, 6.641, 6.076], [9.282, 6.716, 10.793], [1.586, 9.905, 12.376], [10.254, 9.109, 10.978], [3.296, 7.754, 8.055], [2.926, 1.389, 6.93], [8.011, 1.134, 7.191], [0.996, 3.834, 12.368], [7.011, 7.758, 13.797], [10.473, 7.84, 5.894], [5.292, 7.533, 6.158], [9.605, 1.288, 7.163], [10.063, 10.273, 6.781], [5.121, 0.63, 9.887], [0.107, 3.94, 6.443], [7.954, 8.522, 6.304], [10.096, 2.412, 6.054], [9.454, 6.636, 12.468], [9.74, 8.923, 15.149], [2.174, 9.368, 20.512], [2.886, 4.521, 22.493], [9.606, 1.02, 23.875], [4.985, 3.094, 16.879], [5.604, 8.026, 22.3], [4.359, 1.022, 23.885], [7.02, 2.772, 22.775], [1.302, 0.803, 18.536], [1.903, 1.654, 15.169], [10.17, 8.101, 16.96], [10.856, 4.524, 22.289], [1.772, 3.129, 20.529], [10.855, 1.023, 22.293], [5.655, 2.776, 24.251], [6.65, 9.792, 20.756], [5.605, 1.026, 22.297], [1.772, 6.272, 22.775], [3.734, 1.348, 19.534], [6.786, 6.397, 20.59], [4.865, 9.711, 19.024], [10.854, 8.023, 22.29], [2.885, 8.024, 22.495], [5.981, 2.048, 18.136], [10.903, 2.775, 24.249], [8.463, 9.773, 24.299], [8.462, 6.268, 24.304], [5.733, 0.96, 20.062], [7.02, 9.772, 22.777], [8.813, 4.759, 19.779], [3.845, 3.97, 18.377], [3.212, 2.772, 24.31], [7.913, 6.318, 18.785], [9.762, 0.431, 19.095], [3.189, 2.038, 16.743], [3.213, 9.773, 24.31], [4.219, 6.705, 19.912], [4.357, 8.022, 23.887], [8.134, 1.022, 22.483], [5.605, 4.53, 22.299], [2.885, 1.022, 22.497], [9.185, 9.764, 17.527], [1.772, 2.772, 22.778], [7.753, 0.903, 19.069], [11.082, 8.08, 20.157], [1.185, 8.657, 18.254], [10.904, 9.768, 24.249], [9.608, 8.019, 23.876], [10.746, 4.441, 20.186], [8.461, 2.77, 24.298], [2.333, 2.545, 18.686], [2.798, 9.916, 18.692], [1.771, 9.772, 22.778], [5.638, 8.135, 20.143], [8.135, 4.522, 22.485], [10.431, 4.803, 15.63], [9.728, 2.455, 19.611], [8.574, 6.602, 16.76], [8.131, 8.02, 22.491], [4.357, 4.522, 23.886], [10.904, 6.27, 24.246], [9.608, 4.52, 23.874], [9.729, 7.169, 18.9], [1.747, 10.112, 15.146], [5.654, 6.273, 24.261], [2.413, 3.701, 14.618], [3.212, 6.273, 24.306], [7.875, 3.026, 18.981], [6.769, 7.94, 18.49], [6.172, 4.27, 15.726], [5.656, 9.775, 24.256], [7.018, 6.27, 22.782], [9.8, 9.576, 20.406], [1.583, 5.558, 14.243], [8.881, 5.304, 13.135], [10.83, 1.676, 13.716], [6.976, 4.26, 11.803], [10.962, 6.973, 12.896], [1.251, 6.168, 20.602], [5.92, 0.66, 13.127], [3.486, 1.484, 13.774], [3.463, 9.146, 16.804], [7.927, 5.157, 15.385], [10.169, 9.812, 13.4], [6.565, 4.72, 18.411], [6.922, 8.394, 15.237], [1.427, 7.512, 15.858], [4.174, 7.368, 12.308], [6.564, 2.834, 20.598], [6.643, 9.918, 17.002], [4.99, 4.837, 20.07], [3.341, 7.989, 14.253], [8.23, 10.338, 12.413], [3.169, 3.096, 12.109], [1.418, 10.318, 9.602]]}, "run_times": ["melt and quench of 2 cells with the learned potential PET-MAD, 64 runs (167 atoms): 2,176 to 5,663 s each on 4 vCPUs (AMD EPYC, Intel Xeon).", "r²SCAN relaxation, 126 runs (167 atoms): 623 to 8,731 s each on 16 vCPUs (AMD EPYC, Intel Xeon).", "HSE06 single point, 4 runs (167 atoms): 1,169 to 1,828 s each on 16 vCPUs (AMD EPYC, Intel Xeon).", "r²SCAN relaxation, with no result as it passed its time limit: 21,604 s on 16 vCPUs (Intel Xeon)."]}